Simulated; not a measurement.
{"formula": "NbO(PO4)", "space_group": "Pnma", "property": "quasiparticle band gap", "method": {"name": "G₀W₀ from r²SCAN, without phonons or spin–orbit coupling, but for the values that name the coupling", "program": "dft", "known_error": "In our tests on 47 oxides of early transition metals, G₀W₀ from r²SCAN was nearly always too wide: by 0.3 eV on average against ten band gaps, and by 1.2 against 37 edges of absorption. With Ti, V or Cr that is probably partly because our basis is incomplete."}, "notes": ["For the gap with spin–orbit coupling, each band edge is moved as the coupling moves it in r²SCAN.", "Excitons absorb light below this gap: by some tens of meV in a covalent semiconductor, by up to several tenths of an eV in an oxide, and by 1 to 4 eV where molecular ions or separate groups, such as NO₂⁻ or VO₄³⁻, hold them.", "The DFT code gives the quasiparticle levels, and our own scripts extrapolate them in plane waves and k-points and interpolate them onto a denser mesh of k-points.", "Coordinates of k are in the reciprocal axes of the conventional cell."], "values": {"band_gap_eV": 4.3, "gap_type": "indirect, but nearly direct", "valence_top_at": "zone-boundary point k = (0.5, 0, 0.5)", "conduction_bottom_at": "Γ", "least_direct_gap_eV": 4.33, "least_direct_gap_at": "Γ", "numerical_error_eV": 0.08, "quasiparticle_weight_at_valence_top": 0.74, "quasiparticle_weight_at_conduction_bottom": 0.78, "gap_between_the_same_states_in_r²SCAN_eV": 2.78, "gap_between_the_same_states_with_bare_exchange_eV": 13.3, "band_gap_with_spin_orbit_eV": 4.29, "least_direct_gap_with_spin_orbit_eV": 4.32}, "structure": {"cell": {"a": 11.337, "b": 5.373, "c": 6.725}, "sites": [["Nb", "4c", 0.0624, 0.25, 0.1679], ["P", "4c", 0.3461, 0.25, 0.9726], ["O", "4a", 0, 0, 0], ["O", "4c", 0.2148, 0.25, 0.0286], ["O", "4c", 0.4179, 0.25, 0.1659], ["O", "8d", 0.1273, 0.5158, 0.3537]], "relaxed_in": "r²SCAN", "starting_structure": "a measured one from the Crystallography Open Database"}, "ground_state": {"method": "r²SCAN", "program": "dft", "energy_above_hull_meV_per_atom": 0, "band_gap_eV": 2.78, "magnetic_order": "none"}, "notes_on_the_results": {"notes": ["Other k-points, in another valley or along a flat band, lie so near an edge in energy that whether the gap is direct is too close to tell. Taken at face value, the valence band is 0.01 eV lower at the zone-boundary point k = (0, 0, 0.5) than at the zone-boundary point k = (0.5, 0, 0.5), and the conduction band is 0.03 eV higher at the zone-boundary point k = (0.5, 0, 0) than at Γ.", "On 18 k-points, with the screening and the empty bands cut off at 100 eV, G₀W₀'s gap is an unconverged 4.07 eV. Extrapolating the mesh, from 8 and 18 points, changes that by −0.02 eV. Extrapolating the basis, by runs with harder PAW files and cutoffs of up to 260 eV on a coarser mesh, and by a remainder that is fitted to higher cutoffs in small cells, changes it by +0.25 eV. An edge lies between the mesh's points, where the correction is interpolated. The numerical error is about ±0.08 eV, mostly from the basis.", "Spin–orbit coupling changes r²SCAN's gap by under 0.02 eV."]}, "run_times": {"this_property": ["G₀W₀@r²SCAN quasiparticle energies with their ground state, 3 runs (28 atoms): from 19 s (2 k-points, 1,026 bands, 100 eV screening cutoff) to 75 s (8 k-points, 1,026 bands, 100 eV screening cutoff) on 4 vCPUs (AMD EPYC), summing to 2.5 min.", "G₀W₀@r²SCAN quasiparticle energies with their ground state, 2 runs (28 atoms): 37 s (2 k-points, 2,067 bands, 165 eV screening cutoff) and 58 s (18 k-points, 1,026 bands, 100 eV screening cutoff) on 16 vCPUs (AMD EPYC).", "G₀W₀@r²SCAN quasiparticle energies with their ground state (28 atoms, 2 k-points, 3,996 bands, 260 eV screening cutoff): 58 s on 60 vCPUs (Intel Xeon).", "r²SCAN single point with band energies (28 atoms, 24 k-points, bands at 7 k-points): 11 s on 4 vCPUs (AMD EPYC).", "r²SCAN+SOC single point with band energies (28 atoms, 24 k-points, with a search for the band edges over many further k-points): 19 s on 16 vCPUs (AMD EPYC).", "Together these used 99 vCPU-minutes."]}}